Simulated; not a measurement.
{"series": "Responses to fields and strains: AlN with 12 X on cation sites and 6 Ta on cation sites, in a cell of 48 formula units, stress-free", "what_changes": "the element X", "about": "These values are gathered from the members' own records, and the series may have further members that aren't given here. A pair of members is compared in the methods that have both. The methods disagree on it if two put it in opposite orders, each by more than any stated margin, and it's otherwise too close to tell if one is within that margin. Signs are counted likewise. A percentage is null where the mean size is within the margin. Agreement between methods doesn't show that they're right.", "quantities": [{"quantity": "the wurtzite phase's static permittivity along c", "methods_and_checks": ["DFT, for one domain at 0 K, from structures that the learned potential PET-MAD proposed. Each functional has its own relaxations. Against measurements, the static permittivity of stress-free cells in r²SCAN+rVV10 had errors of −35 to +15% (9 values) in AlN and its alloys."], "members": [{"member": "Mg", "r²SCAN+rVV10": 11.2, "r²SCAN": 11.18, "PBEsol": 12.12, "LDA": 11.97, "HSE06": 11.16}, {"member": "Ca", "r²SCAN+rVV10": 13.77, "r²SCAN": 13.44, "PBEsol": 14.62, "LDA": 14.81, "HSE06": 13.26}, {"member": "Zn", "r²SCAN+rVV10": 12.16, "r²SCAN": 12.16, "PBEsol": 13.17, "LDA": 13.01, "HSE06": 11.99}], "agreement": {"margin": 0.05, "all methods": {"on_each_member's_sign": {"agree": 3, "disagree": 0}, "on_each_pair's_order": {"agree": 3, "disagree": 0}}, "r²SCAN against r²SCAN+rVV10": {"on_each_member's_sign": {"agree": 3, "disagree": 0}, "on_each_pair's_order": {"agree": 3, "disagree": 0}, "mean_difference": -0.117, "mean_absolute_difference_as_percent_of_the_mean_size": 0.9, "mean_absolute_difference_in_changes_between_members_as_percent_of_their_mean_size": 12.8}, "PBEsol against r²SCAN+rVV10": {"on_each_member's_sign": {"agree": 3, "disagree": 0}, "on_each_pair's_order": {"agree": 3, "disagree": 0}, "mean_difference": 0.927, "mean_absolute_difference_as_percent_of_the_mean_size": 7.5, "mean_absolute_difference_in_changes_between_members_as_percent_of_their_mean_size": 6.2}, "LDA against r²SCAN+rVV10": {"on_each_member's_sign": {"agree": 3, "disagree": 0}, "on_each_pair's_order": {"agree": 3, "disagree": 0}, "mean_difference": 0.887, "mean_absolute_difference_as_percent_of_the_mean_size": 7.2, "mean_absolute_difference_in_changes_between_members_as_percent_of_their_mean_size": 10.5}, "HSE06 against r²SCAN+rVV10": {"on_each_member's_sign": {"agree": 3, "disagree": 0}, "on_each_pair's_order": {"agree": 3, "disagree": 0}, "mean_difference": -0.24, "mean_absolute_difference_as_percent_of_the_mean_size": 1.9, "mean_absolute_difference_in_changes_between_members_as_percent_of_their_mean_size": 18.3}}}, {"quantity": "the wurtzite phase's e33, in C/m²", "methods_and_checks": ["DFT, for one domain at 0 K, from structures that the learned potential PET-MAD proposed. Each functional has its own relaxations. Against measurements, the constants e of stress-free cells in r²SCAN+rVV10 had errors of −13 to +24% (14 values) in AlN and its alloys."], "members": [{"member": "Mg", "r²SCAN+rVV10": 2.05, "r²SCAN": 1.95, "PBEsol": 2.15, "LDA": 2.31, "HSE06": 2.03}, {"member": "Ca", "r²SCAN+rVV10": 2.19, "r²SCAN": 1.97, "PBEsol": 2.25, "LDA": 2.35, "HSE06": 1.82}, {"member": "Zn", "r²SCAN+rVV10": 1.73, "r²SCAN": 1.62, "PBEsol": 1.83, "LDA": 1.98, "HSE06": 1.68}], "agreement": {"margin": 0.015, "all methods": {"on_each_member's_sign": {"agree": 3, "disagree": 0}, "on_each_pair's_order": {"agree": 2, "disagree": 1}}, "r²SCAN against r²SCAN+rVV10": {"on_each_member's_sign": {"agree": 3, "disagree": 0}, "on_each_pair's_order": {"agree": 3, "disagree": 0}, "mean_difference": -0.143, "mean_absolute_difference_as_percent_of_the_mean_size": 7.2, "mean_absolute_difference_in_changes_between_members_as_percent_of_their_mean_size": 26.1}, "PBEsol against r²SCAN+rVV10": {"on_each_member's_sign": {"agree": 3, "disagree": 0}, "on_each_pair's_order": {"agree": 3, "disagree": 0}, "mean_difference": 0.0867, "mean_absolute_difference_as_percent_of_the_mean_size": 4.4, "mean_absolute_difference_in_changes_between_members_as_percent_of_their_mean_size": 8.7}, "LDA against r²SCAN+rVV10": {"on_each_member's_sign": {"agree": 3, "disagree": 0}, "on_each_pair's_order": {"agree": 3, "disagree": 0}, "mean_difference": 0.223, "mean_absolute_difference_as_percent_of_the_mean_size": 11.2, "mean_absolute_difference_in_changes_between_members_as_percent_of_their_mean_size": 21.7}, "HSE06 against r²SCAN+rVV10": {"on_each_member's_sign": {"agree": 3, "disagree": 0}, "on_each_pair's_order": {"agree": 2, "disagree": 1}, "mean_difference": -0.147, "mean_absolute_difference_as_percent_of_the_mean_size": 7.4, "mean_absolute_difference_in_changes_between_members_as_percent_of_their_mean_size": 76.1}}}, {"quantity": "the wurtzite phase's d33 with its plane clamped, in pm/V", "methods_and_checks": ["DFT, for one domain at 0 K, from structures that the learned potential PET-MAD proposed. Each functional has its own relaxations. Against measurements, the constants d of stress-free cells in r²SCAN+rVV10 had errors of −22 to +28% (9 values) in AlN and its alloys."], "members": [{"member": "Mg", "r²SCAN+rVV10": 8.82, "r²SCAN": 8.33, "PBEsol": 10.27, "LDA": 10.7, "HSE06": 8.84}, {"member": "Ca", "r²SCAN+rVV10": 15.67, "r²SCAN": 14.76, "PBEsol": 17.53, "LDA": 16.05, "HSE06": 14.1}, {"member": "Zn", "r²SCAN+rVV10": 6.1, "r²SCAN": 5.74, "PBEsol": 7.02, "LDA": 7.23, "HSE06": 6.11}], "agreement": {"margin": 0.05, "all methods": {"on_each_member's_sign": {"agree": 3, "disagree": 0}, "on_each_pair's_order": {"agree": 3, "disagree": 0}}, "r²SCAN against r²SCAN+rVV10": {"on_each_member's_sign": {"agree": 3, "disagree": 0}, "on_each_pair's_order": {"agree": 3, "disagree": 0}, "mean_difference": -0.587, "mean_absolute_difference_as_percent_of_the_mean_size": 5.8, "mean_absolute_difference_in_changes_between_members_as_percent_of_their_mean_size": 5.7}, "PBEsol against r²SCAN+rVV10": {"on_each_member's_sign": {"agree": 3, "disagree": 0}, "on_each_pair's_order": {"agree": 3, "disagree": 0}, "mean_difference": 1.41, "mean_absolute_difference_as_percent_of_the_mean_size": 13.8, "mean_absolute_difference_in_changes_between_members_as_percent_of_their_mean_size": 9.8}, "LDA against r²SCAN+rVV10": {"on_each_member's_sign": {"agree": 3, "disagree": 0}, "on_each_pair's_order": {"agree": 3, "disagree": 0}, "mean_difference": 1.13, "mean_absolute_difference_as_percent_of_the_mean_size": 11.1, "mean_absolute_difference_in_changes_between_members_as_percent_of_their_mean_size": 15.7}, "HSE06 against r²SCAN+rVV10": {"on_each_member's_sign": {"agree": 3, "disagree": 0}, "on_each_pair's_order": {"agree": 3, "disagree": 0}, "mean_difference": -0.513, "mean_absolute_difference_as_percent_of_the_mean_size": 5.2, "mean_absolute_difference_in_changes_between_members_as_percent_of_their_mean_size": 16.6}}}, {"quantity": "the wurtzite phase's thickness coupling kt², in %", "methods_and_checks": ["DFT, for one domain at 0 K, from structures that the learned potential PET-MAD proposed. Each functional has its own relaxations. Against measurements, the coupling of stress-free cells in r²SCAN+rVV10 had errors of −4 to +94% (7 values) in AlN and its alloys."], "members": [{"member": "Mg", "r²SCAN+rVV10": 15.4, "r²SCAN": 14.1, "PBEsol": 17.1, "LDA": 18.9, "HSE06": 15.4}, {"member": "Ca", "r²SCAN+rVV10": 22.0, "r²SCAN": 19.7, "PBEsol": 23.4, "LDA": 22.4, "HSE06": 17.9}, {"member": "Zn", "r²SCAN+rVV10": 8.9, "r²SCAN": 7.9, "PBEsol": 9.9, "LDA": 11.0, "HSE06": 8.8}], "agreement": {"margin": 0.15, "all methods": {"on_each_member's_sign": {"agree": 3, "disagree": 0}, "on_each_pair's_order": {"agree": 3, "disagree": 0}}, "r²SCAN against r²SCAN+rVV10": {"on_each_member's_sign": {"agree": 3, "disagree": 0}, "on_each_pair's_order": {"agree": 3, "disagree": 0}, "mean_difference": -1.53, "mean_absolute_difference_as_percent_of_the_mean_size": 9.9, "mean_absolute_difference_in_changes_between_members_as_percent_of_their_mean_size": 9.9}, "PBEsol against r²SCAN+rVV10": {"on_each_member's_sign": {"agree": 3, "disagree": 0}, "on_each_pair's_order": {"agree": 3, "disagree": 0}, "mean_difference": 1.37, "mean_absolute_difference_as_percent_of_the_mean_size": 8.9, "mean_absolute_difference_in_changes_between_members_as_percent_of_their_mean_size": 5.3}, "LDA against r²SCAN+rVV10": {"on_each_member's_sign": {"agree": 3, "disagree": 0}, "on_each_pair's_order": {"agree": 3, "disagree": 0}, "mean_difference": 2.0, "mean_absolute_difference_as_percent_of_the_mean_size": 13.0, "mean_absolute_difference_in_changes_between_members_as_percent_of_their_mean_size": 23.7}, "HSE06 against r²SCAN+rVV10": {"on_each_member's_sign": {"agree": 3, "disagree": 0}, "on_each_pair's_order": {"agree": 3, "disagree": 0}, "mean_difference": -1.4, "mean_absolute_difference_as_percent_of_the_mean_size": 9.1, "mean_absolute_difference_in_changes_between_members_as_percent_of_their_mean_size": 31.3}}}, {"quantity": "the wurtzite phase's C33, in GPa", "methods_and_checks": ["DFT, for one domain at 0 K, from structures that the learned potential PET-MAD proposed. Each functional has its own relaxations. Against measurements, the stiffness of stress-free cells in r²SCAN+rVV10 had errors of −16 to +14% (19 values) in AlN and its alloys."], "members": [{"member": "Mg", "r²SCAN+rVV10": 233.0, "r²SCAN": 235.0, "PBEsol": 210.0, "LDA": 216.0, "HSE06": 229.0}, {"member": "Ca", "r²SCAN+rVV10": 140.0, "r²SCAN": 134.0, "PBEsol": 128.0, "LDA": 147.0, "HSE06": 129.0}, {"member": "Zn", "r²SCAN+rVV10": 283.0, "r²SCAN": 282.0, "PBEsol": 260.0, "LDA": 273.0, "HSE06": 275.0}], "agreement": {"margin": 1.5, "all methods": {"on_each_member's_sign": {"agree": 3, "disagree": 0}, "on_each_pair's_order": {"agree": 3, "disagree": 0}}, "r²SCAN against r²SCAN+rVV10": {"on_each_member's_sign": {"agree": 3, "disagree": 0}, "on_each_pair's_order": {"agree": 3, "disagree": 0}, "mean_difference": -1.67, "mean_absolute_difference_as_percent_of_the_mean_size": 1.4, "mean_absolute_difference_in_changes_between_members_as_percent_of_their_mean_size": 5.6}, "PBEsol against r²SCAN+rVV10": {"on_each_member's_sign": {"agree": 3, "disagree": 0}, "on_each_pair's_order": {"agree": 3, "disagree": 0}, "mean_difference": -19.3, "mean_absolute_difference_as_percent_of_the_mean_size": 8.8, "mean_absolute_difference_in_changes_between_members_as_percent_of_their_mean_size": 7.7}, "LDA against r²SCAN+rVV10": {"on_each_member's_sign": {"agree": 3, "disagree": 0}, "on_each_pair's_order": {"agree": 3, "disagree": 0}, "mean_difference": -6.67, "mean_absolute_difference_as_percent_of_the_mean_size": 5.2, "mean_absolute_difference_in_changes_between_members_as_percent_of_their_mean_size": 16.8}, "HSE06 against r²SCAN+rVV10": {"on_each_member's_sign": {"agree": 3, "disagree": 0}, "on_each_pair's_order": {"agree": 3, "disagree": 0}, "mean_difference": -7.67, "mean_absolute_difference_as_percent_of_the_mean_size": 3.5, "mean_absolute_difference_in_changes_between_members_as_percent_of_their_mean_size": 4.9}}}]}